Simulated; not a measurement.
{"formula": "SrRuAsO6", "space_group": "P-31m", "property": "random alloy", "of": {"alloy": "Sr(Ru1-xAsx)2O6", "x": 0.5}, "method": {"name": "r²SCAN on a special quasirandom cell of 72 atoms, at 0 K and without the entropy of mixing; the gap is HSE06's without spin–orbit coupling, from that cell's highest filled level to its lowest empty one", "program": "The DFT code, and icet 4.0 for the arrangement", "known_error": "In our one test on a magnet of a 4d or 5d metal HSE06's gap was about 2 eV wider than the measured one, and in 44 magnetic insulators of 3d metals it missed by 0.7 eV on average."}, "notes": ["The gap is that of one small arrangement, whose outermost levels may lie on a few atoms, so it can differ in a larger cell.", "Without a U, r²SCAN's gap in a compound with moments on an open d shell can be several times too narrow, or missing.", "r²SCAN can choose the wrong magnetic order for an end member, or give one to a crystal that really has none.", "Spin–orbit coupling is left out, though it is strong on Ru, and can change or remove the moments, and with them the order and any gap.", "The distances are means over each shared site's 6 nearest atoms.", "Our list of phases has no other structure of this formula, so none was compared."], "structure": {"cell": {"a": 5.039, "c": 5.384}, "sites": [["Sr", "1a", 0, 0, 0], [{"Ru": 0.5, "As": 0.5}, "2d", "1/3", "2/3", 0.5], ["O", "6k", 0.3792, 0, 0.3054]], "relaxed_in": "r²SCAN", "starting_structure": "one between the relaxed SrRu2O6 and SrAs2O6, both begun in the structure of SrRu2O6, which is a calculated one from the Materials Project"}, "values": {"band_gap_eV": 2.43, "mixing_energy_meV_per_atom": 9.5, "interaction_parameter_eV_per_shared_site": 0.17, "formation_energy_eV_per_atom": -1.79, "net_spin_moment_μB_per_atom": 0.0, "mean_sizes_of_spin_moments_in_atomic_spheres_μB": {"Ru": 1.45, "O": 0.05}, "density_g_per_cm3": 5.04, "volume_Å3_per_atom": 13.15, "volume_above_vegards_law_percent": 0.3, "mean_nearest_neighbour_distances_Å": {"Ru–O": 1.94, "As–O": 1.84}}, "ground_state": {"method": "r²SCAN", "program": "dft", "energy_above_hull_meV_per_atom": 9}, "notes_on_the_results": {"notes": ["The cell's spins were started in the antiferromagnetic order that was found for SrRu2O6. No other start was tried, so a lower state may exist, and a real alloy's spins may be disordered. The mixing energy is taken from each end member's own lowest state, which for SrAs2O6 has no moments.", "The search for the arrangement kept half of the As atoms on the sites of each direction of spin, as a random alloy has them on average. The cell is partly ordered, since its pairs' correlations miss a random alloy's by up to 0.33, so its mixing energy may differ from a random alloy's.", "The structure is the supercell's average, in SrRu2O6's symmetry, and the atoms lie up to 0.13 Å from its sites. A learned potential took the relaxation's first steps, and DFT finished it.", "The formation energy is relative to fcc Sr (ferromagnetic in r²SCAN, unlike the real metal; the moments lower it by about 8 meV per atom), black As (not its usual form), hcp Ru and O₂ molecules."]}, "run_times": {"this_property": ["r²SCAN single point, 15 runs: from 5 s (9 atoms, 81 k-points, spin-polarised) to 39 s (18 atoms, 96 k-points, spin-polarised, light settings) on 4 vCPUs, summing to 2.9 min.", "r²SCAN single point, 3 runs (spin-polarised): from 8 s (18 atoms, 96 k-points, light settings) to 8.4 min (72 atoms, 48 k-points) on 16 vCPUs, summing to 8.7 min.", "r²SCAN relaxation, 2 runs (spin-polarised): 9 s (9 atoms, 392 k-points, 7 steps) and 4.9 min (72 atoms, 18 k-points, 6 steps) on 16 vCPUs.", "r²SCAN relaxation, 6 runs: from 5 s (9 atoms, 4×4×4 k-mesh, 2 steps) to 27 s (18 atoms, 48 k-points, spin-polarised, 6 steps) on 4 vCPUs, summing to 84 s.", "r²SCAN single point with band energies, 6 runs: from 6 s (9 atoms, 96 k-points, bands at 36 k-points) to 36 s (18 atoms, 196 k-points, bands at 36 k-points, spin-polarised) on 4 vCPUs, summing to 2.0 min.", "r²SCAN single point with band energies, 2 runs (72 atoms, 48 k-points, spin-polarised): 3.2 min (bands at 26 k-points) and 15 min (bands at 37 k-points) on 16 vCPUs (Intel Xeon).", "The learned potential PET-MAD, first guess at the structure, which DFT may not use (9 atoms): 11 s on 4 vCPUs (AMD EPYC).", "The learned potential PET-OMat, relaxations of the shaken end members, with the choice of their supercell (72 atoms): 44 s on 4 vCPUs (AMD EPYC).", "icet and the learned potential PET-OMat, search for a special quasirandom structure, and its relaxation to start DFT from, 2 runs (72 atoms): 38 to 52 s each on 4 vCPUs.", "HSE06 single point with band energies (72 atoms, 8 k-points, bands at 2 k-points, spin-polarised): 15 min on 32 vCPUs (Intel Xeon).", "Together these used 17 vCPU-hours.", "Its runs, timed or not, include those on its pure end members."]}}